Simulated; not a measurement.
{"formula": "SF6", "space_group": "C2/m", "property": "point defect", "of": {"defect": "interstitial Cu"}, "method": {"name": "r²SCAN+rVV10 supercell at one k-point, searched from several starting structures in PBEsol, corrected for its size, and set against HSE06's band edges", "program": "VASP 6.6.1, with our DFT code for the band edges and the permittivity, and pydefect 0.10.1 for the correction", "known_error": "This sort of defect wasn't checked systematically, but donors' levels deeper than 0.1 eV were 0.4 eV from measured ones on average, and anion vacancies' 0.6 eV; formation energies were 0.5 eV off for Schottky and Frenkel pairs, nearly all in halides, and a like calculation of neutral oxygen vacancies was 0.8 eV off."}, "notes": ["Charges from +3 to −3 were calculated, in a supercell of 126 atoms whose images lie 11.6 Å apart. There, at one k-point, VASP relaxed 18 defect structures with PBEsol, and then, with r²SCAN+rVV10, the best at each charge that the defect held. A relaxation stops, often at its first step in the second functional, once it is predicted to gain under 4 meV more in the first or 8 meV in the second, and that gain is counted. One that runs out of steps may have up to 50 meV left. The size correction (after Kumagai and Oba) uses a static permittivity of 2.5.", "Each charge's spin was chosen in PBEsol, at a k-point that splits degenerate levels, so a higher one may be the true one. Only a few of its possible places were calculated, so a lower one may have been missed. Only the nearest neighbours are listed, so longer bonds may be left out.", "The remaining notes are on the crystal's structure and ground state.", "In a crystal of molecules, the gap in r²SCAN+rVV10 was typically 35 to 45% narrower than by G₀W₀ in our tests."], "caution": "Some of these results are doubtful; see the notes after them.", "structure": {"cell": {"a": 13.445, "b": 7.991, "c": 4.643, "beta": 95.78}, "sites": [["S", "2a", 0, 0, 0], ["S", "4i", 0.3319, 0, 0.42], ["F", "4i", 0.0705, 0, 0.2917], ["F", "4i", 0.2533, 0, 0.6493], ["F", "4i", 0.4104, 0, 0.1906], ["F", "8j", 0.0666, 0.1393, 0.876], ["F", "8j", 0.1063, 0.3607, 0.4019], ["F", "8j", 0.23, 0.3607, 0.7584]], "relaxed_in": "r²SCAN+rVV10", "starting_structure": "a measured one from the Crystallography Open Database"}, "values": {"stable_charges": null, "transition_levels": null, "formation_energy_with_fermi_level_at_valence_band_top_eV": null, "formation_energy_with_fermi_level_in_mid_gap_eV": null}, "ground_state": {"method": "r²SCAN+rVV10", "program": "our DFT code", "energy_above_hull_meV_per_atom": 0, "magnetic_order": "none"}, "notes_on_the_results": {"notes": ["The band edges are HSE06's, by our DFT code, 9.2 eV apart. Aligned by the mean electrostatic potential, HSE06's valence-band top lies 1.23 eV below r²SCAN+rVV10's, and its conduction-band bottom 0.72 eV above r²SCAN+rVV10's, whose gap is 7.25 eV with the supercell's settings. Unless it is said below, a deep level stays put while those edges move, so its depth changes by that edge's shift.", "The defect's levels aren't settled, since at a charge of +3, +2, −1 and −3 a run didn't finish or didn't settle.", "The study goes on without counting those runs of the defect, so none of the numbers below is settled. That leaves no calculated state at a charge of +3 and −3, though one there may be stable. It may lie far lower, so any formation energy below may be far too high, and any charge beyond those that were calculated is a guess. As the Fermi level rises through the gap, the defect's charge goes from +2 to +1, then 0, then −1, then −2. (+2/+1) lies 1.71 eV above the valence-band top and 7.48 eV below the conduction-band bottom. (+1/0) lies 5.21 eV above the valence-band top and 3.98 eV below the conduction-band bottom. (0/−1) lies 7.40 eV above the valence-band top and 1.79 eV below the conduction-band bottom. (−1/−2) lies 8.70 eV above the valence-band top and 0.50 eV below the conduction-band bottom.", "At a charge of +1, it has 6 F at 2.05 to 2.25 Å. At a charge of 0, with one unpaired electron and 66% of the atoms' spin on one Cu, it has 2 F at 1.79 Å, and 2 F atoms have moved 0.7 to 0.8 Å away from it. At a charge of +2, with one unpaired electron and 81% of the atoms' spin on one Cu, it has 5 F at 1.87 to 2.13 Å. At a charge of −1, it has 3 F at 1.83 to 2.04 Å, and 2 F atoms have moved 0.7 Å off their sites. At a charge of −2, with one unpaired electron and 64% of the atoms' spin on one Cu, it has 3 F at 1.79 to 1.86 Å, and 3 F atoms have moved 0.6 to 0.8 Å off their sites.", "Formation energy, not settled: 2.54 eV with the Fermi level in mid-gap (−3.77 eV at the valence-band top and 0.87 eV at the conduction-band bottom), under the conditions of growth that favour the defect most, with a chemical potential, counted from the element at 0 K, of −0.99 eV for Cu, in equilibrium with elemental S and solid CuF₂ from the Materials Project. Where the energy is below zero, the defect would form until it had moved the Fermi level.", "At a charge of 0 the defect can capture a hole from the valence-band top, which frees 5.21 eV. Its luminescence isn't settled, since its levels aren't, so these numbers are only for information. The atoms then move, by 11.2 amu^½ Å in mass-weighted distance, and give 2.89 eV to phonons, so the emission peaks at 2.32 eV. Of that relaxation, 0.21 eV is the correction for the cell's size, mostly for the ions' polarisation beyond it. The motion and its forces are only those within the cell. By the forces that set off that motion, the phonons' mean energy is 31 meV, and so the Huang–Rhys factor is 94. That makes the band 0.70 eV wide at half its height in the cold, and 0.96 eV at 300 K. The two states' parabolas cross 0.47 eV up, which is the classical barrier to capture without light. Any error in HSE06's gap passes into these energies.", "At a charge of +2, −1 and −3 at least one starting structure didn't settle, or rearranged the whole cell, and is left out. Where Cu has a partly filled d or f shell, its levels are less sure, since r²SCAN misplaces such a shell.", "The remaining notes are on the crystal's structure and ground state.", "Its volume ends 7% smaller than in the measured structure from which it began. The calculation leaves out thermal and zero-point expansion."]}, "run_times": {"this_property": ["Our DFT code, r²SCAN single point (21 atoms, 36 k-points): 7 s on 4 vCPUs (Intel Xeon).", "Our DFT code, r²SCAN single point (21 atoms, 144 k-points): 12 s on 16 vCPUs (Intel Xeon).", "Our DFT code, r²SCAN single point with band energies, 2 runs (21 atoms): 8 s (105 k-points, bands at 4 k-points) and 10 s (36 k-points, bands at 92 k-points) on 16 vCPUs (Intel Xeon).", "Our DFT code, r²SCAN single point with band energies (21 atoms, 36 k-points, bands at 30 k-points): 13 s on 4 vCPUs (Intel Xeon).", "Our DFT code, HSE06 single point with band energies (21 atoms, 36 k-points, bands at 1 k-point): 2.3 min on 16 vCPUs (Intel Xeon).", "Our DFT code, r²SCAN DFPT Γ-point phonons, permittivity and Born charges with their ground state (21 atoms, 36 k-points): 4.9 min on 16 vCPUs (Intel Xeon).", "pydefect, finite-size charge corrections, 16 runs: 2 to 3 s each on 4 vCPUs (AMD EPYC), summing to 42 s.", "Its runs, timed or not, include those on the perfect crystal, and any on an element, but not those behind its hull of competing phases."]}}